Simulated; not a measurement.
{"formula": "NbNi3Au2", "space_group": "Cmmm", "property": "plasma frequency and Fermi velocity", "method": {"name": "r²SCAN", "program": "The DFT code and BoltzTraP2 26.3.1", "known_error": "In our tests on 28 metals, its plasma frequencies missed the measured ones by 13% in the median and were mostly too high, most of all in the magnets Fe and FeSn, at 1.7 and 2.6 times the measured."}, "notes": ["BoltzTraP2 interpolated the bands from 399 irreducible k-points. The sums over the Fermi surface are at 300 K, without spin–orbit coupling. The plasma frequency is Drude's, unscreened. All electrons are taken to have one mean free path λ, which isn't calculated. Correlations that make electrons heavier are left out."], "values": {"plasma_frequency_eV": 3.28, "rms_fermi_velocity_1e5_m_per_s": 3.09, "resistivity_times_mean_free_path_1e-16_ohm_m2": 17.8, "lowest_plasma_frequency_eV": 2.63, "highest_plasma_frequency_eV": 3.69, "resistivity_times_mean_free_path_along_best_axis_1e-16_ohm_m2": 10.3, "resistivity_times_mean_free_path_along_worst_axis_1e-16_ohm_m2": 35.6}, "structure": {"cell": {"a": 3.931, "b": 11.95, "c": 3.547}, "sites": [["Nb", "2a", 0, 0, 0], ["Ni", "2c", 0.5, 0, 0.5], ["Ni", "4j", 0, 0.1547, 0.5], ["Au", "4i", 0, 0.3349, 0]], "relaxed_in": "r²SCAN", "starting_structure": "a calculated one from the Alexandria database"}, "ground_state": {"method": "r²SCAN", "program": "dft", "energy_above_hull_meV_per_atom": 94, "magnetic_order": "none"}, "notes_on_the_results": {"notes": ["The plasma frequency is 3.69 eV along a, 3.41 along c and 2.63 along b, with a root mean square of 3.28. On their own k-mesh, these sums have 0.60 states per eV and atom at the Fermi level.", "The resistivity times λ is 10.3 × 10⁻¹⁶ Ω m² along a, 22.9 along c and 35.6 along b, with a harmonic mean of 17.8."]}, "run_times": {"this_property": ["r²SCAN single point with band energies, 2 runs (6 atoms, 576 k-points): 24 s (bands at 156 k-points) and 33 s (bands at 320 k-points) on 4 vCPUs (Intel Xeon).", "r²SCAN single point with band energies (6 atoms, 576 k-points, bands at 399 k-points): 9 s on 16 vCPUs (AMD EPYC).", "BoltzTraP2, band interpolation and Boltzmann transport, 2 runs (6 atoms, 4 bands): 6 s (156 irreducible k-points) and 6 s (399 irreducible k-points) on 4 vCPUs (AMD EPYC).", "Together these used 7.0 vCPU-minutes."]}}